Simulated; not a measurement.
{"formula": "Hg3S2Cl2", "space_group": "I2_13", "property": "infrared spectrum", "method": {"name": "r²SCAN+rVV10, from the harmonic vibrations at Γ and the Born charges, with the response to a field in r²SCAN", "program": "dft", "known_error": "In our tests of r²SCAN on 200 measured infrared and Raman lines of 41 crystals, half of the frequencies were within 1.6% and nine in ten within 7%, soft ones worst, but no intensity was compared with a measurement."}, "notes": ["By symmetry, the optical modes are 3A + 3E, seen in Raman spectra alone; and 10T, seen in both Raman and infrared spectra.", "Only a few kinds of bond are examined in naming a mode's motion, so it may also stretch others.", "The lines are at their harmonic, transverse frequencies. Stability away from Γ wasn't calculated. Intensities are areas, averaged over directions and for a mole of the formula as it's written. A relative one has the largest as 100, and is null where symmetry forbids the line. Only the main shares of the kinetic energy are given.", "The values leave out spin–orbit coupling.", "The remaining notes are on the crystal's structure and ground state.", "The gap in r²SCAN+rVV10 is typically 20 to 30% too narrow, by our tests."], "caution": "Some of these results are doubtful; see the notes after them.", "structure": {"cell": {"a": 8.941}, "sites": [["Hg", "12b", 0.3032, 0, 0.25], ["S", "8a", 0.2681, 0.2681, 0.2681], ["Cl", "8a", 0.0131, 0.0131, 0.0131]], "relaxed_in": "r²SCAN+rVV10", "starting_structure": "a measured one from the Crystallography Open Database"}, "values": {"infrared_active_lines": 10, "strongest_line_cm-1": 122, "its_intensity_km_per_mol": 421, "total_intensity_km_per_mol": 1085, "highest_polar_longitudinal_frequency_cm-1": 321, "lines": [{"frequency_cm-1": 29, "symmetry": "T", "relative_intensity": 2, "raman_active": true, "kinetic_energy": "Hg 97%"}, {"frequency_cm-1": 43, "symmetry": "T", "relative_intensity": 1, "raman_active": true, "kinetic_energy": "Hg 83%, S 17%"}, {"frequency_cm-1": 44, "symmetry": "E", "relative_intensity": null, "raman_active": true, "kinetic_energy": "Hg 99%"}, {"frequency_cm-1": 56, "symmetry": "A", "relative_intensity": null, "raman_active": true, "kinetic_energy": "Hg 99%"}, {"frequency_cm-1": 69, "symmetry": "T", "relative_intensity": 17, "raman_active": true, "kinetic_energy": "Hg 86%"}, {"frequency_cm-1": 83, "symmetry": "T", "relative_intensity": 8, "raman_active": true, "kinetic_energy": "Hg 81%"}, {"frequency_cm-1": 89, "symmetry": "A", "relative_intensity": null, "raman_active": true, "kinetic_energy": "Cl 98%"}, {"frequency_cm-1": 98, "symmetry": "T", "relative_intensity": 22, "raman_active": true, "kinetic_energy": "Cl 84%, Hg 15%"}, {"frequency_cm-1": 116, "symmetry": "E", "relative_intensity": null, "raman_active": true, "kinetic_energy": "Cl 90%"}, {"frequency_cm-1": 122, "symmetry": "T", "relative_intensity": 100, "raman_active": true, "kinetic_energy": "Cl 83%"}, {"frequency_cm-1": 140, "symmetry": "T", "relative_intensity": 46, "raman_active": true, "kinetic_energy": "Cl 95%"}, {"frequency_cm-1": 281, "symmetry": "E", "relative_intensity": null, "raman_active": true, "kinetic_energy": "S 91%", "motion": "stretches Hg–S"}, {"frequency_cm-1": 281, "symmetry": "T", "relative_intensity": 5, "raman_active": true, "kinetic_energy": "S 93%", "motion": "stretches Hg–S"}, {"frequency_cm-1": 283, "symmetry": "A", "relative_intensity": null, "raman_active": true, "kinetic_energy": "S 99%", "motion": "stretches Hg–S"}, {"frequency_cm-1": 304, "symmetry": "T", "relative_intensity": 2, "raman_active": true, "kinetic_energy": "S 80%, Hg 19%", "motion": "stretches Hg–S"}, {"frequency_cm-1": 312, "symmetry": "T", "relative_intensity": 54, "raman_active": true, "kinetic_energy": "S 80%, Hg 18%", "motion": "stretches Hg–S"}]}, "ground_state": {"method": "r²SCAN+rVV10", "program": "dft", "energy_above_hull_meV_per_atom": 0, "magnetic_order": "none"}, "notes_on_the_results": {"notes": ["The Born charges, as means over directions and each element's atoms, are 2.04 for Hg, −1.24 for S and −1.81 for Cl. A line's dipole needn't follow from the mean Born charges, since their principal values run from 1.74 to 2.54 for Hg, from −1.55 to −0.64 for S and from −2.14 to −1.16 for Cl. A flat surface's strongest phonon polariton, at which the permittivity is −1, lies at 166 cm⁻¹.", "The stiffness against its softest strain is too small, or too uncertain, to tell whether the structure is mechanically stable.", "The remaining notes are on the crystal's structure and ground state.", "Only estimates put some other structures of this formula higher, so one may still be lower. They rest on stored DFT results in the DFT code's r²SCAN, shifted by a fit to the scale of the DFT code's r²SCAN+rVV10. Only the shift depends on structures that a learned potential relaxed."]}, "run_times": {"this_property": ["r²SCAN+rVV10 finite-difference Γ-point phonons with their ground state (14 atoms, 4×4×4 k-mesh): 62 s on 16 vCPUs (AMD EPYC).", "r²SCAN DFPT permittivity and Born charges with their ground state (14 atoms, 4×4×4 k-mesh, further k-points of its own for the field's response): 19 s on 16 vCPUs (AMD EPYC).", "Together these used 22 vCPU-minutes."]}}